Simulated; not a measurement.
{"formula": "BaCd2(PO4)2", "space_group": "R-3", "property": "spin–orbit splittings at the band edges", "method": {"name": "r²SCAN with spin–orbit coupling", "program": "dft", "known_error": "In our tests on 11 semiconductors with no atom heavier than tellurium, r²SCAN's split-off energies were typically 5% under the measured ones (in Carrier and Wei, arXiv:cond-mat/0403409), while its gaps are usually too narrow, and its spin splittings have had only one test against measurement (Sakano et al., arXiv:1205.3005)."}, "notes": ["The bands, and so the gap, were made self-consistent with spin–orbit coupling, with no atom moved.", "The crystal has an inversion, which with time reversal keeps every level twofold, so no band's spins are split.", "The remaining notes are on the crystal's structure and ground state.", "The gap in r²SCAN is typically 20 to 30% too narrow, by our tests."], "structure": {"cell": {"a": 5.151, "c": 22.318}, "sites": [["Ba", "3a", 0, 0, 0], ["Cd", "6c", 0, 0, 0.1831], ["P", "6c", 0, 0, 0.4174], ["O", "6c", 0, 0, 0.3498], ["O", "18f", 0.0283, 0.4064, 0.2255]], "relaxed_in": "r²SCAN", "starting_structure": "a calculated one, made by putting other elements into a structure from the Materials Project or the Crystallography Open Database and relaxing it with the learned potential PET-OMat"}, "values": {"r²SCAN_gap_without_the_coupling_eV": 3.33, "r²SCAN_gap_with_the_coupling_eV": 3.31, "valence_top_at": "Γ", "conduction_bottom_at": "Γ", "valence_spin_splitting_meV": 0, "valence_spin_splitting_coefficient_α_eV_Å": 0, "conduction_spin_splitting_meV": 0, "conduction_spin_splitting_coefficient_α_eV_Å": 0}, "ground_state": {"method": "r²SCAN", "program": "dft", "energy_above_hull_meV_per_atom": 17, "magnetic_order": "none"}, "notes_on_the_results": {"notes": ["Without the coupling, neither edge is a threefold level that lies clear of the other bands, so no split-off energy is given."]}, "run_times": {"this_property": ["r²SCAN+SOC single point with band energies (13 atoms, 49 k-points, with a search for the band edges over many further k-points): 9 s on 16 vCPUs (AMD EPYC)."]}}